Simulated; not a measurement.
{"material": "amorphous Hf₀.₆P₀.₄O₂.₂ on Si", "family": "amorphous insulators on silicon, germanium and other cubic channels", "design": {"channel": "Si", "host": "Hf", "guest": "P", "share": 0.4, "nitrogen": 0}, "what": "one cell of amorphous Hf₀.₆P₀.₄O₂.₂", "formula": "Hf18O66P12", "method": "Quenched from the melt with the learned potential PET-MAD, which also gave the vibrations, and relaxed with its cell in r²SCAN (our DFT code). The gap with vibrations is from one snapshot, so its difference from the gap at rest is noisy. A gap is at Γ. It passes over one filled level for every 20 anions, and up to as many empty ones that are spread over fewer than ten atoms. The optical permittivity is from r²SCAN in VASP.", "check_against_measurements": {"summary": "This method failed its check, against internal photoemission from one group on 12 channels and photoemission from seven groups on silicon. Between channels, a change in the insulator's conduction edge over the channel's valence edge was 0.68 eV off (root mean square), where 0.5 was allowed and predicting no change gives 0.70. A change of insulator was 0.69 eV off for electrons, against 0.64, and 0.87 for holes, against 0.92. Without silica, both were about twice as far off as predicting no change. Against internal photoemission, the conduction edges of insulators other than silica lay 0.5 eV too low on silicon, on average, and 0.5 eV too high on germanium. Barriers for holes were 0.7 eV too high on average, and Al₂O₃'s and HfO₂'s on silicon 0.9 to 2.3 eV too high. Nine of the alloy channels weren't compared, SiGe among them. The channel's gap, which the barrier for electrons subtracts, is unchecked, as are the density, the permittivity and the bonds.", "properties": {}}, "caveats": ["By our own rule, a cell is partly crystallised if its cations' strongest Bragg peak is over half a perfect crystal's. Glassy ones have 0.15 to 0.4 of it, and some lie between.", "The hybrid's gaps of these glasses can miss those of real films by about 2 eV either way. Silica's is 9.9 eV against a measured 8.9 (Afanas'ev and Stesmans, 2000)."], "quench_ps": 14.1, "partly_crystallised": false, "density_g_cm3": 5.367, "optical_permittivity_zz": 2.91, "gap_ev": {"r2scan": 5.368, "hse06": 6.512, "dielectric_dependent_pbe0": 8.218, "dielectric_dependent_pbe0_with_vibrations": 7.853}, "cations": {"Hf": {"anions_around": 5.944, "median_bond_angstrom": 2.081}, "P": {"anions_around": 4.0, "median_bond_angstrom": 1.53}}, "largest_force_left_ev_angstrom": 0.06, "structure_from_learned_potential": {"lattice_angstrom": [[11.175, 0.0, 0.0], [0.0, 11.175, 0.0], [0.0, 0.0, 11.175]], "sites_fractional": [["O", 0.4204, 0.428, 0.6346], ["P", 0.4478, 0.2285, 0.2934], ["O", 0.149, 0.8312, 0.6101], ["O", 0.1561, 0.8484, 0.0901], ["Hf", 0.8527, 0.673, 0.0366], ["P", 0.4585, 0.0221, 0.1582], ["O", 0.1172, 0.5609, 0.2549], ["O", 0.0506, 0.8398, 0.3643], ["O", 0.9423, 0.7722, 0.1614], ["O", 0.1662, 0.3273, 0.6262], ["Hf", 0.8442, 0.0207, 0.8196], ["O", 0.3848, 0.5658, 0.2251], ["P", 0.4128, 0.6992, 0.2154], ["O", 0.4652, 0.3608, 0.2758], ["O", 0.8922, 0.1811, 0.8765], ["Hf", 0.363, 0.0126, 0.8542], ["Hf", 0.0865, 0.9793, 0.0023], ["O", 0.4701, 0.6029, 0.5111], ["Hf", 0.5741, 0.7491, 0.4668], ["O", 0.3844, 0.6344, 0.7185], ["O", 0.9084, 0.4371, 0.8438], ["Hf", 0.8625, 0.8593, 0.3135], ["O", 0.0544, 0.132, 0.0957], ["O", 0.5417, 0.9611, 0.8149], ["O", 0.4068, 0.8434, 0.4873], ["O", 0.7178, 0.8029, 0.0503], ["O", 0.0059, 0.3431, 0.4423], ["O", 0.944, 0.575, 0.5248], ["O", 0.3997, 0.1786, 0.8138], ["O", 0.8201, 0.1971, 0.4758], ["Hf", 0.1865, 0.2246, 0.4555], ["O", 0.3874, 0.0096, 0.0443], ["O", 0.2545, 0.5792, 0.5612], ["O", 0.2739, 0.5973, 0.9465], ["O", 0.4426, 0.7311, 0.0839], ["O", 0.35, 0.9823, 0.6647], ["O", 0.9039, 0.5329, 0.1241], ["O", 0.5818, 0.9578, 0.1363], ["O", 0.9477, 0.9176, 0.9191], ["P", 0.0373, 0.2116, 0.2047], ["Hf", 0.1017, 0.4796, 0.5604], ["Hf", 0.3986, 0.027, 0.4843], ["O", 0.9255, 0.9826, 0.6505], ["O", 0.2168, 0.0321, 0.4607], ["O", 0.3398, 0.1952, 0.5516], ["P", 0.7104, 0.9366, 0.078], ["O", 0.4881, 0.1624, 0.1714], ["Hf", 0.3288, 0.2913, 0.7051], ["P", 0.0091, 0.525, 0.8504], ["O", 0.409, 0.9818, 0.2757], ["O", 0.0779, 0.5394, 0.7345], ["O", 0.2765, 0.4051, 0.0643], ["O", 0.6659, 0.4135, 0.8259], ["O", 0.0949, 0.4719, 0.9518], ["O", 0.7079, 0.8739, 0.4348], ["P", 0.9332, 0.253, 0.5229], ["Hf", 0.2801, 0.424, 0.2484], ["O", 0.3478, 0.8214, 0.835], ["O", 0.3078, 0.2203, 0.2995], ["O", 0.5077, 0.161, 0.3945], ["Hf", 0.4318, 0.6766, 0.9083], ["O", 0.751, 0.146, 0.6989], ["O", 0.0321, 0.1567, 0.5467], ["O", 0.9088, 0.3306, 0.6341], ["O", 0.4996, 0.5019, 0.9543], ["O", 0.523, 0.7293, 0.2939], ["Hf", 0.3168, 0.8084, 0.6502], ["O", 0.2169, 0.4046, 0.4158], ["O", 0.9127, 0.2699, 0.2113], ["O", 0.1125, 0.3316, 0.2005], ["O", 0.6007, 0.6428, 0.8333], ["O", 0.8542, 0.6867, 0.3547], ["O", 0.1888, 0.0289, 0.8748], ["P", 0.6248, 0.523, 0.901], ["O", 0.7241, 0.0137, 0.9686], ["Hf", 0.9647, 0.4454, 0.2537], ["O", 0.2998, 0.7612, 0.2614], ["P", 0.5898, 0.9214, 0.6962], ["O", 0.7944, 0.9677, 0.1817], ["O", 0.9032, 0.9894, 0.4253], ["O", 0.7206, 0.5523, 0.9944], ["O", 0.5444, 0.7997, 0.6532], ["P", 0.8294, 0.587, 0.4464], ["Hf", 0.7748, 0.0257, 0.5496], ["P", 0.2378, 0.4661, 0.9514], ["Hf", 0.063, 0.9547, 0.5169], ["O", 0.0768, 0.1459, 0.3161], ["Hf", 0.8053, 0.2975, 0.7821], ["O", 0.7135, 0.6214, 0.5097], ["O", 0.2711, 0.398, 0.8407], ["O", 0.7276, 0.9114, 0.706], ["O", 0.9646, 0.6463, 0.897], ["Hf", 0.1201, 0.746, 0.2289], ["O", 0.5749, 0.0119, 0.5879], ["P", 0.3855, 0.5557, 0.6048], ["O", 0.8227, 0.4726, 0.3701]]}, "structure_after_r2scan": {"lattice_angstrom": [[11.232, 0.478, 0.152], [0.478, 11.568, -0.036], [0.152, -0.036, 11.072]], "sites_fractional": [["O", 0.4184, 0.4307, 0.6311], ["P", 0.4499, 0.2121, 0.2879], ["O", 0.1434, 0.8549, 0.6019], ["O", 0.1347, 0.8333, 0.0885], ["Hf", 0.8462, 0.6587, 0.0445], ["P", 0.4619, 0.0098, 0.1542], ["O", 0.1211, 0.5522, 0.2468], ["O", 0.0489, 0.8638, 0.3492], ["O", 0.9231, 0.7377, 0.1858], ["O", 0.171, 0.3221, 0.629], ["Hf", 0.8435, 0.0393, 0.8272], ["O", 0.3783, 0.554, 0.223], ["P", 0.3982, 0.6836, 0.2165], ["O", 0.463, 0.3391, 0.268], ["O", 0.8845, 0.1906, 0.8903], ["Hf", 0.3674, 0.0129, 0.8488], ["Hf", 0.0901, 0.979, 0.0065], ["O", 0.4648, 0.5986, 0.5052], ["Hf", 0.5707, 0.7343, 0.4559], ["O", 0.3712, 0.6409, 0.7085], ["O", 0.9113, 0.4436, 0.8476], ["Hf", 0.8468, 0.8579, 0.322], ["O", 0.0616, 0.1304, 0.0986], ["O", 0.5431, 0.9477, 0.8054], ["O", 0.4109, 0.8408, 0.4913], ["O", 0.737, 0.8106, 0.0253], ["O", 0.0053, 0.3469, 0.4472], ["O", 0.9359, 0.5529, 0.5577], ["O", 0.3931, 0.1731, 0.8076], ["O", 0.8257, 0.2165, 0.4806], ["Hf", 0.1913, 0.2212, 0.4545], ["O", 0.3921, 0.9991, 0.0411], ["O", 0.2484, 0.5705, 0.5537], ["O", 0.2589, 0.5927, 0.944], ["O", 0.4152, 0.7228, 0.0842], ["O", 0.3502, 0.982, 0.6621], ["O", 0.9089, 0.509, 0.1034], ["O", 0.5873, 0.942, 0.1327], ["O", 0.9559, 0.9397, 0.9165], ["P", 0.0462, 0.2129, 0.2062], ["Hf", 0.1057, 0.4725, 0.5628], ["Hf", 0.4015, 0.0205, 0.4777], ["O", 0.9224, 0.0197, 0.6524], ["O", 0.2215, 0.0338, 0.4611], ["O", 0.3468, 0.1881, 0.5466], ["P", 0.7167, 0.9354, 0.0696], ["O", 0.4884, 0.1437, 0.1639], ["Hf", 0.3378, 0.2912, 0.696], ["P", 0.0114, 0.5209, 0.8543], ["O", 0.4116, 0.9729, 0.2731], ["O", 0.0844, 0.5329, 0.7393], ["O", 0.2831, 0.4034, 0.0601], ["O", 0.6682, 0.4289, 0.8421], ["O", 0.0991, 0.4605, 0.9506], ["O", 0.6834, 0.8365, 0.3786], ["P", 0.9376, 0.2618, 0.5278], ["Hf", 0.2811, 0.42, 0.2445], ["O", 0.3428, 0.8258, 0.8315], ["O", 0.3127, 0.2065, 0.3007], ["O", 0.5152, 0.1447, 0.3865], ["Hf", 0.4073, 0.6763, 0.907], ["O", 0.7382, 0.1755, 0.7132], ["O", 0.0375, 0.1617, 0.5435], ["O", 0.9124, 0.3275, 0.6465], ["O", 0.4918, 0.5107, 0.968], ["O", 0.5089, 0.7064, 0.286], ["Hf", 0.3084, 0.8204, 0.6476], ["O", 0.2152, 0.3957, 0.4134], ["O", 0.9227, 0.2795, 0.2155], ["O", 0.125, 0.3198, 0.1968], ["O", 0.5814, 0.6457, 0.8407], ["O", 0.8963, 0.7241, 0.4357], ["O", 0.1945, 0.0242, 0.8813], ["P", 0.6141, 0.5349, 0.916], ["O", 0.7164, 0.0213, 0.9676], ["Hf", 0.9768, 0.4474, 0.243], ["O", 0.2834, 0.7457, 0.272], ["P", 0.606, 0.9175, 0.6863], ["O", 0.8, 0.9598, 0.1712], ["O", 0.8712, 0.9884, 0.4347], ["O", 0.7029, 0.5688, 0.0099], ["O", 0.5831, 0.7998, 0.6368], ["P", 0.8479, 0.6084, 0.4671], ["Hf", 0.7668, 0.0673, 0.567], ["P", 0.2407, 0.4636, 0.9478], ["Hf", 0.0558, 0.9712, 0.5018], ["O", 0.0823, 0.1469, 0.3191], ["Hf", 0.8079, 0.3125, 0.7964], ["O", 0.7176, 0.6231, 0.5092], ["O", 0.2871, 0.401, 0.8353], ["O", 0.7403, 0.9317, 0.7033], ["O", 0.9643, 0.6411, 0.9045], ["Hf", 0.1082, 0.742, 0.2308], ["O", 0.582, 0.0103, 0.581], ["P", 0.3789, 0.5558, 0.5981], ["O", 0.8549, 0.5305, 0.3533]]}, "run_times": ["r²SCAN and HSE06 on the channel's crystal in our DFT code (8 atoms): 26 s on 16 vCPUs (Intel Xeon).", "melt, quench and vibrations of the glass with PET-MAD, 6 runs (96 atoms): 1,953 to 2,842 s each on 4 vCPUs (AMD EPYC).", "r²SCAN relaxation of the glass in our DFT code, 6 runs (96 atoms): 174 to 412 s each on 16 vCPUs (AMD EPYC, Intel Xeon).", "levels of the glass in our DFT code, once with HSE06 and twice with dielectric-dependent PBE0, 6 runs (96 atoms): 383 to 641 s each on 16 vCPUs (AMD EPYC, Intel Xeon).", "melt and quench of the insulator on the channel with PET-MAD, 10 runs (216 atoms): 699 to 1,502 s each on 16 vCPUs (AMD EPYC, Intel Xeon).", "r²SCAN relaxation of the stack in our DFT code, 10 runs (216 atoms): 139 to 702 s each on 16 vCPUs (AMD EPYC, Intel Xeon)."]}